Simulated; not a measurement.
{"formula": "In2Se2S", "space_group": "I4_1md", "property": "Seebeck coefficient against doping and temperature", "of": {"carriers": "electrons"}, "method": {"name": "Boltzmann equation at a constant relaxation time, on HSE06's bands with spin–orbit coupling, as our own script fitted them to its levels and r²SCAN's", "program": "The DFT code and BoltzTraP2 26.3.1"}, "notes": ["BoltzTraP2 interpolated the bands from 118 k-points that symmetry leaves distinct, and misses further points near the edges by about 1 meV.", "Each mass is that of one parabolic band with as many electrons and the same conductivity or Seebeck coefficient.", "The values without an axis are for grains of all orientations side by side.", "While one sign of carrier conducts, the coefficient depends on how the relaxation time changes with energy, and not on its length. The second set of values has scattering in proportion to the density of states, which in doped crystals missed measurements by more, nearly always falling short, and sometimes had the wrong sign.", "The highest power factor is sought among the dopings of 10¹⁷ to 10²¹ per cm³ that give the coefficient the carriers' own sign, and leave the Fermi level within 0.5 eV of the gap.", "Doping only moves the Fermi level in the static crystal's bands, which is crude at 10²¹ per cm³. Phonon drag and polarons are left out, and whether the crystal can be so doped or so heated isn't calculated.", "The remaining notes are on the crystal's structure and ground state.", "The gap in r²SCAN+rVV10 is typically 20 to 30% too narrow, by our tests."], "caution": "Some of these results are doubtful; see the notes after them.", "values": {"net_doping_per_cm3": [1e+18, 1e+19, 1e+20, 1e+21], "seebeck_coefficient_microvolt_per_K": {"300 K": [-314, -136, -37, null], "600 K": [-405, -215, -73, null], "900 K": [-461, -267, -106, null]}, "seebeck_coefficient_with_scattering_by_density_of_states_microvolt_per_K": {"300 K": [-265, -96, -15, null], "600 K": [-350, -163, -33, null], "900 K": [-401, -209, -53, null]}, "seebeck_coefficient_by_axis_microvolt_per_K": {"a": {"300 K": [-314, -136, -38, null], "600 K": [-405, -215, -74, null], "900 K": [-461, -268, -107, null]}, "c": {"300 K": [-313, -136, -37, null], "600 K": [-404, -214, -72, null], "900 K": [-460, -266, -105, null]}}, "conductivity_over_relaxation_time_1e18_per_ohm_m_s": {"300 K": [0.11, 1.1, 8.5, null], "600 K": [0.1, 0.99, 8.3, null], "900 K": [0.094, 0.92, 7.9, null]}, "conductivity_over_relaxation_time_by_axis_1e18_per_ohm_m_s": {"a": {"300 K": [0.11, 1.1, 8.8, null], "600 K": [0.1, 1.0, 8.5, null], "900 K": [0.097, 0.95, 8.2, null]}, "c": {"300 K": [0.1, 1.0, 8.0, null], "600 K": [0.097, 0.94, 7.8, null], "900 K": [0.089, 0.87, 7.4, null]}}, "fermi_level_above_the_conduction_band_bottom_eV": {"300 K": [-0.03, 0.06, 0.28, null], "600 K": [-0.11, 0.02, 0.27, null], "900 K": [-0.22, -0.03, 0.25, null]}, "conductivity_mass_in_electron_masses": {"300 K": [0.26, 0.27, 0.33, null], "600 K": [0.28, 0.28, 0.34, null], "900 K": [0.3, 0.3, 0.36, null]}, "seebeck_mass_in_electron_masses": {"300 K": [0.25, 0.25, 0.27, null], "600 K": [0.25, 0.25, 0.27, null], "900 K": [0.26, 0.26, 0.28, null]}, "highest_power_factor_over_relaxation_time_1e10_W_per_m_K2_s": {"300 K": 2.0, "600 K": 5.3, "900 K": 9.3}, "doping_at_that_power_factor_per_cm3": {"300 K": 1e+19, "600 K": 3e+19, "900 K": 6e+19}, "seebeck_coefficient_at_that_power_factor_microvolt_per_K": {"300 K": -136, "600 K": -136, "900 K": -140}, "gap_of_these_bands_eV": 2.28}, "structure": {"cell": {"a": 7.421, "c": 11.952}, "sites": [["In", "8b", 0, 0.2388, 0], ["Se", "8b", 0, 0.24, 0.2171], ["S", "4a", 0, 0, 0.6297]], "relaxed_in": "r²SCAN+rVV10", "starting_structure": "a calculated one from the Alexandria database"}, "ground_state": {"method": "r²SCAN+rVV10", "program": "dft", "energy_above_hull_meV_per_atom": 86, "magnetic_order": "none"}, "notes_on_the_results": {"notes": ["The bands are r²SCAN's, corrected by a fit to HSE06's own levels at 35 k-points. Near the edges the fit misses a point that is left out of it by about 2 meV, on average.", "The bands have a gap of 2.28 eV, against a gap of 1.82 eV in r²SCAN with spin–orbit coupling.", "Within 0.3 eV of their bottom, the conduction bands have minima at Γ (one valley).", "A null Seebeck coefficient at one doping is where the Fermi level would lie over 0.5 eV beyond the gap, which wasn't calculated."], "on_the_method": {"known_error": "In our only tests with gaps over 1 eV in r²SCAN, on three oxides and TiCoSb, whose gaps reach 2.2 eV, it fell short of all 14 measured coefficients, typically by a third."}}, "run_times": {"this_property": ["r²SCAN single point, 2 runs (10 atoms): 5 s (3×3×3 k-mesh) and 13 s (5×5×5 k-mesh) on 4 vCPUs (Intel Xeon).", "r²SCAN single point with band energies, 3 runs (10 atoms, 3×3×3 k-mesh): from 9 s (bands at 8 k-points) to 32 s (bands at 42 k-points) on 4 vCPUs (Intel Xeon), summing to 53 s.", "r²SCAN+SOC single point with band energies, 4 runs (10 atoms, 3×3×3 k-mesh): from 9 s (bands at 8 k-points) to 37 s (bands at 75 k-points) on 16 vCPUs (AMD EPYC), summing to 1.7 min.", "r²SCAN+SOC single point with band energies (10 atoms, 3×3×3 k-mesh, bands at 5 k-points): 50 s on 4 vCPUs (Intel Xeon).", "Gaussian-process model of a hybrid's correction to the bands, 3 runs: 1 to 2 s each on 4 vCPUs (AMD EPYC), summing to 4 s.", "HSE06+SOC single point with band energies, 2 runs (10 atoms, 16 k-points, light settings): 2.8 min (bands at 12 k-points) and 9.4 min (bands at 18 k-points) on 16 vCPUs (AMD EPYC).", "BoltzTraP2, band interpolation and Boltzmann transport (10 atoms, 16 bands, 118 irreducible k-points): 4 s on 4 vCPUs (AMD EPYC).", "BoltzTraP2, band interpolation and search for valleys (10 atoms, 16 bands, 118 irreducible k-points): 2 s on 4 vCPUs (AMD EPYC).", "Together these used 3.8 vCPU-hours."]}}